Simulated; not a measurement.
{"formula": "SrCoZnGe2", "space_group": "I-4m2", "property": "altermagnetism and spin splitting", "method": {"name": "r²SCAN", "program": "dft", "known_error": "Its classing of a given order agreed with a second analysis for all 137 antiferromagnets in our tests, so it is as sure as the calculated order and structure."}, "notes": ["In the calculated order, spins are opposed in all of the Co–Co pairs at 4.19 Å and in none at 5.93 Å. The real crystal's pattern can be another.", "The remaining notes are on the crystal's structure and ground state.", "r²SCAN puts the magnetic metals Cr, Fe and Co too low in energy beside many of their compounds, so one that has been made can seem unstable, most of all where that element is among its competing phases.", "r²SCAN can give a metal moments that are too large, or that the real one lacks, and can choose the wrong order."], "caution": "The crystal's structure or ground state is in some doubt; see the notes after the results.", "values": {"is_altermagnet": false, "largest_spin_moment_within_a_sphere_μB": 1.73}, "structure": {"cell": {"a": 4.194, "c": 10.769}, "sites": [["Sr", "2a", 0, 0, 0], ["Co", "2c", 0, 0.5, 0.25], ["Zn", "2d", 0, 0.5, 0.75], ["Ge", "4e", 0, 0, 0.3761]], "relaxed_in": "r²SCAN", "starting_structure": "a calculated one from the Open Quantum Materials Database"}, "ground_state": {"method": "r²SCAN", "program": "dft", "energy_above_hull_meV_per_atom": 66, "magnetic_order": "antiferromagnetic"}, "notes_on_the_results": {"notes": ["It isn't an altermagnet, since a translation takes one spin's atoms to the other's, which makes the two spins' bands the same at every k-point. None of the orders that were searched is one.", "The remaining notes are on the crystal's structure and ground state.", "In its magnetic order, a distortion strains the crystal by up to 0.2%, which is averaged out in the structure that is given."]}}